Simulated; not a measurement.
{"formula": "BiVO4", "space_group": "I4_1/amd", "property": "point defect", "of": {"defect": "interstitial H"}, "method": {"name": "HSE06 supercell at one k-point, with the atoms held where r²SCAN left them after a search in PBEsol, and corrected for its size", "program": "VASP 6.6.1, with our DFT code for the band gap and the permittivities, and pydefect 0.10.1 for the correction", "known_error": "This sort of defect wasn't checked systematically, but donors' levels deeper than 0.1 eV were 0.3 eV from measured ones on average, and anion vacancies' 0.5 eV."}, "notes": ["Charges from +1 to −1 were calculated, in a supercell of 48 atoms whose images lie 9.7 Å apart. There, at one mean-value k-point, away from Γ, VASP relaxed ten defect structures with PBEsol, and then, with r²SCAN, the best at each charge that the defect held. A relaxation stops, often at its first step in the second functional, once it is predicted to gain under 4 meV more in the first or 8 meV in the second, and that gain is counted. One that runs out of steps may have up to 50 meV left. The size correction (after Kumagai and Oba) uses a static permittivity of 49 to 52 by axis.", "Only its likeliest places were calculated, so a lower one may have been missed. Only the nearest neighbours are listed, so longer bonds may be left out.", "In such a compound of Bi and V, HSE06's gap may be too wide as well as too narrow, and the levels' depths err with it.", "The remaining notes are on the crystal's structure and ground state.", "With spin–orbit coupling a gap in r²SCAN is usually too narrow, so it needn't be nearer the real one than the gap without."], "caution": "Some of these results are doubtful; see the notes after them.", "values": {"host_band_gap_eV": 3.74, "stable_charges": [1, 0], "further_charges_may_be_stable": true, "transition_levels": [{"charges": "+1/0", "above_valence_band_eV": 2.59, "below_conduction_band_eV": 1.15}]}, "structure": {"origin_choice": 2, "cell": {"a": 7.303, "c": 6.441}, "sites": [["Bi", "4a", 0, 0.75, 0.125], ["V", "4b", 0, 0.25, 0.375], ["O", "16h", 0, 0.0689, 0.2059]], "relaxed_in": "r²SCAN", "starting_structure": "a measured one from the Crystallography Open Database"}, "ground_state": {"method": "r²SCAN", "program": "our DFT code", "energy_above_hull_meV_per_atom": 0, "magnetic_order": "none"}, "notes_on_the_results": {"notes": ["VASP then ran HSE06 on three of the defect's structures and on the perfect cell, with the atoms held. Those are the states that were stable in r²SCAN or might become so, and the hybrid hasn't tested any other charge. The valence-band top is the perfect cell's highest level, moved by r²SCAN's step from its k-point to the true top, and the gap of 3.7 eV is HSE06's by our DFT code. These values leave out spin–orbit coupling, which narrows the ground state's gap by 0.20 eV.", "As the Fermi level rises through the gap, the defect's charge goes from +1 to 0. (+1/0) lies 2.59 eV above the valence-band top and 1.15 eV below the conduction-band bottom. No negative state was found to be stable in the gap (but no starting structure put a second electron into the first one's distortion).", "Counting from the valence-band top, the study from r²SCAN's energies, in the same gap, has (+1/0) at 2.76 eV. That study's energy at a charge of 0 isn't plain r²SCAN's, whose self-interaction tends to spread a carrier. The trapped electron's energy is taken from its orbital, as calculated in the same structure without that carrier.", "At a charge of +1, it has 1 O at 1.03 Å. At a charge of 0, with one unpaired electron and 90% of the atoms' spin on one V, it has 1 O at 0.98 Å.", "At a charge of 0, HSE06 leaves a force of 0.9 eV/Å, net of any in the perfect cell, on an atom, so that state might gain up to some tenths of an eV by relaxing. With self-interaction taken out, the study in r²SCAN traps an electron 0.98 eV from the conduction-band bottom, at a charge of 0. Methods can differ by half an eV or more on such a carrier, even on one structure.", "Another form of this crystal is 1 meV per atom lower, so this one may be unstable to a distortion that this supercell can't hold.", "The remaining notes are on the crystal's structure and ground state.", "Without spin–orbit coupling, a wide gap in r²SCAN of an oxide of Bi is typically within about 10% of the measured edge of absorption."]}, "run_times": {"this_property": ["Our DFT code, r²SCAN single point (12 atoms, 4×4×4 k-mesh): 8 s on 4 vCPUs (AMD EPYC).", "Our DFT code, HSE06 single point with band energies (12 atoms, 4×4×4 k-mesh, bands at 3 k-points): 38 s on 16 vCPUs (AMD EPYC).", "Our DFT code, r²SCAN single point with band energies (12 atoms, 5×5×5 k-mesh, bands at 4 k-points): 7 s on 4 vCPUs (AMD EPYC).", "Our DFT code, r²SCAN DFPT Γ-point phonons, permittivity and Born charges with their ground state (12 atoms, 5×5×5 k-mesh, further k-points of its own for the field's response): 34 s on 16 vCPUs (AMD EPYC).", "pydefect, finite-size charge corrections, 19 runs: 2 to 4 s each on 4 vCPUs, summing to 46 s.", "Its runs, timed or not, include those on the perfect crystal, and the semilocal search for the defect's structures."]}}